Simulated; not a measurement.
{"formula": "Ti8Nb2Rh", "space_group": "C2/m", "property": "Bader charges", "method": {"name": "r²SCAN, with Bader's analysis of the density", "program": "our DFT code", "known_error": "In our tests on over 100 crystals, our DFT code's and VASP's mean charges of an element differed by 0.01 e in the median, and by about 0.3 e at most, in perchlorates, where our DFT code's match a calculation with all the electrons."}, "notes": ["Sites are numbered by element in the order of the structure's list, and are given only where an element's atoms differ by 0.05 e or more.", "A Bader charge is not an oxidation state: in a salt it's usually smaller, and in an alloy it also counts how the atoms share the space.", "Our own script averages the atoms' charges, and gives any maximum of the density on a bond between two like atoms of a non-metal or metalloid to those atoms.", "Electrons between the atoms, as in an electride, count as an atom's unless the density has a maximum there."], "caution": "The crystal's structure or ground state is in some doubt; see the notes after the results.", "structure": {"cell": {"a": 15.319, "b": 4.511, "c": 5.369, "beta": 90.49}, "sites": [["Ti", "4i", 0.0819, 0, 0.5854], ["Ti", "4i", 0.1692, 0, 0.0979], ["Ti", "4i", 0.3551, 0, 0.1987], ["Ti", "4i", 0.4554, 0, 0.7245], ["Nb", "4i", 0.2684, 0, 0.6488], ["Rh", "2a", 0, 0, 0]], "relaxed_in": "r²SCAN", "starting_structure": "a calculated one from the Alexandria database"}, "values": {"mean_charges_e": {"Ti": 0.62, "Nb": -1.15, "Rh": -2.67}, "charges_of_unlike_sites_e": {"Ti1": 0.46, "Ti2": 0.71, "Ti3": 0.58, "Ti4": 0.73}, "mean_basin_volumes_Å3": {"Ti": 13.7, "Nb": 24.1, "Rh": 27.4}}, "ground_state": {"method": "r²SCAN", "program": "our DFT code", "energy_above_hull_meV_per_atom": 39, "magnetic_order": "antiferromagnetic", "kind_of_order_is_decided_in_this_method": false}, "notes_on_the_results": {"notes": ["The remaining notes are on the crystal's structure and ground state.", "The magnetic order is undecided, since the lowest states are too close to rank with confidence. DFT often gives a metal weak moments that the real one lacks, so this one's may not be real."]}, "run_times": {"this_property": ["Our DFT code, r²SCAN single point with Bader charges (11 atoms, 480 k-points, spin-polarised): 2.9 min on 16 vCPUs (AMD EPYC)."]}}